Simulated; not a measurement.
{"material": "Cmcm ZrSi(010) on Pm-3m FeCo(110)", "family": "joints between two conductors", "design": {"substrate": "FeCo", "film": "ZrSi", "fit": 1}, "method": "One abrupt interface between two stoichiometric slabs in vacuum, at 0 K, with the film strained to the substrate. Indices are on the axes of each space group's standard setting. Each crystal was relaxed beforehand in r²SCAN+rVV10 in VASP. The learned potential PET-MAD ranked its faces and endings, and with D3 chose the arrangement, and but for magnetic metals and some other magnets set the film's thinning and inner displacements and each slab's far face, which DFT holds as they are. r²SCAN+rVV10 in our DFT code (PAW, 480 eV, dipole correction) relaxed up to 6 Å on each side of the interface, and the same atoms of each slab alone, for up to three pairs of endings. The values are those of the pair with the highest work of separation less the cost of its two cuts, which is the potential's less what the bare slabs gain in DFT.", "check_against_measurements": {"summary": "The works were compared with published values for 30 pairs. The 6 pairs of solid elements, whose values rest on estimated surface energies, were 0.27 J/m² off (root mean square), but the 24 of a metal on a carbide, nitride or boride, mostly measured as liquid drops and then raised by 28% (the median by which the solid metals' calculated surface energies exceed their liquids' measured surface tensions), were 1.3 J/m² too high on average, and their differences hardly beat predicting none (1.15 against 1.26 J/m²). The work functions of 41 faces, nearly all of elements, were 0.31 eV off, and 0.11 eV too low on average. Works between other compounds, and the distance, are unchecked. About a fifth of the library was added after this comparison: most of its magnets, ordered alloys and semimetals, every crystal of over 24 atoms, and those with Pr, Nd or a noble gas.", "properties": {"work of separation": {"bar": "missed, with an error in a change of 1.18 J/m², against a bar of 0.45 and 1.44 for predicting no change", "least_change_taken_as_resolved": "1.45 J/m²"}, "contact potential": {"bar": "missed, with an error in a change of 0.41 eV, against a bar of 0.30 and 0.82 for predicting no change", "least_change_taken_as_resolved": "0.45 eV"}}}, "warnings": ["Nothing tests whether the two crystals would react, or whether this interface could be grown. Other faces, endings or oxygen contents can give very different values."], "substrate": {"formula": "FeCo", "space_group": "Pm-3m", "lattice_lengths_A": [2.828, 2.828, 2.828], "face": "(110)", "cells_in_the_ending": 1, "outer_planes_before_relaxing": "FeCo, FeCo at 2.0 Å", "bare_work_function_eV": 5.01}, "film": {"formula": "ZrSi", "space_group": "Cmcm", "lattice_lengths_A": [3.763, 9.933, 3.751], "face": "(010)", "cells_in_the_ending": 1, "outer_planes_before_relaxing": "Si, Zr at 0.7 Å, Zr at 2.7 Å", "note": "The lattice lengths are the unstrained crystal's, and the bare levels the strained film's.", "bare_work_function_eV": 4.55}, "fit": "5 cells of ZrSi(010) on 6 of FeCo(110), with [10-2] along [1-10], in 67.9 Å² and 132 atoms; the film is strained by +0.9% and −4.7% in the plane and +0.8% along its normal", "values": {"work_of_separation_J_per_m2": 3.86, "shortest_distance_across_A": 2.25, "contact_potential_eV": -0.46}, "standard_errors": {}, "definitions": {"work_of_separation_J_per_m2": "The energy to part the interface into two relaxed slabs, with the film still strained.", "shortest_distance_across_A": "The shortest distance between an atom of the substrate and one of the film.", "contact_potential_eV": "The film's work function less the substrate's, on the bare faces that join."}, "search": ["the learned potential PET-MAD, with D3's dispersion, relaxed 32 placings, and has a work of separation of 4.22 J/m² for this one", "FeCo ends, before relaxing and in one cell of its face, in FeCo, FeCo at 2.0 Å", "ZrSi ends, before relaxing and in one cell of its face, in Si, Zr at 0.7 Å, Zr at 2.7 Å", "the potential has no spin, and was given Cr in place of Fe and Ni in place of Co", "in the search, ferromagnetic FeCo kept its bulk's structure throughout"], "other_endings": [], "bonding": "shortest distance across 2.25 Å (Si–Fe, the film's atom first); contacts within 1.17 times their covalent radii and 0.7 Å of both atoms' shortest: Si–Fe 14.7 per nm² at 2.25–2.79 Å, Si–Co 8.8 per nm² at 2.25–2.46 Å, Zr–Co 4.4 per nm² at 2.66–2.95 Å, Zr–Fe 5.9 per nm² at 2.76–2.90 Å", "structure": {"cell_A": [[0.0, 7.999, 0.0], [-8.484, 0.0, 0.0], [0.0, 0.0, 38.4]], "symbols": "Fe Co Fe Co Fe Co Fe Co Fe Co Fe Co Fe Co Fe Co Fe Co Fe Co Fe Co Fe Co Fe Co Fe Co Fe Co Fe Co Fe Co Fe Co Fe Co Fe Co Fe Co Fe Co Fe Co Fe Co Fe Co Fe Co Fe Co Fe Co Fe Co Fe Co Fe Co Fe Co Fe Co Fe Co Fe Co Fe Co Si Zr Zr Si Si Zr Zr Si Si Zr Zr Si Si Zr Zr Si Si Zr Zr Si Si Zr Zr Si Si Zr Zr Si Si Zr Zr Si Si Zr Zr Si Si Zr Zr Si Si Zr Zr Si Si Zr Zr Si Si Zr Zr Si Si Zr Zr Si Si Zr Zr Si", "substrate_atoms": 72, "positions_from_the_learned_potential_A": [[-5.66, 2.0, 6.59], [-4.24, 0.0, 6.59], [-5.66, 0.0, 8.59], [-4.24, 2.0, 8.59], [-5.66, 2.0, 10.59], [-4.24, 0.0, 10.59], [-5.66, 0.0, 12.59], [-4.24, 2.0, 12.59], [-5.66, 2.0, 14.59], [-4.24, 0.0, 14.59], [-5.66, 0.0, 16.58], [-4.24, 2.0, 16.58], [-5.66, 6.0, 6.59], [-4.24, 4.0, 6.59], [-5.66, 4.0, 8.59], [-4.24, 6.0, 8.59], [-5.66, 6.0, 10.59], [-4.24, 4.0, 10.59], [-5.66, 4.0, 12.59], [-4.24, 6.0, 12.59], [-5.66, 6.0, 14.59], [-4.24, 4.0, 14.59], [-5.66, 4.0, 16.58], [-4.24, 6.0, 16.58], [-2.83, 2.0, 6.59], [-1.41, 0.0, 6.59], [-2.83, 0.0, 8.59], [-1.41, 2.0, 8.59], [-2.83, 2.0, 10.59], [-1.41, 0.0, 10.59], [-2.83, 0.0, 12.59], [-1.41, 2.0, 12.59], [-2.83, 2.0, 14.59], [-1.41, 0.0, 14.59], [-2.83, 0.0, 16.58], [-1.41, 2.0, 16.58], [-2.83, 6.0, 6.59], [-1.41, 4.0, 6.59], [-2.83, 4.0, 8.59], [-1.41, 6.0, 8.59], [-2.83, 6.0, 10.59], [-1.41, 4.0, 10.59], [-2.83, 4.0, 12.59], [-1.41, 6.0, 12.59], [-2.83, 6.0, 14.59], [-1.41, 4.0, 14.59], [-2.83, 4.0, 16.58], [-1.41, 6.0, 16.58], [0.0, 2.0, 6.59], [-7.07, 0.0, 6.59], [0.0, 0.0, 8.59], [-7.07, 2.0, 8.59], [0.0, 2.0, 10.59], [-7.07, 0.0, 10.59], [0.0, 0.0, 12.59], [-7.07, 2.0, 12.59], [0.0, 2.0, 14.59], [-7.07, 0.0, 14.59], [0.0, 0.0, 16.58], [-7.07, 2.0, 16.58], [0.0, 6.0, 6.59], [-7.07, 4.0, 6.59], [0.0, 4.0, 8.59], [-7.07, 6.0, 8.59], [0.0, 6.0, 10.59], [-7.07, 4.0, 10.59], [0.0, 4.0, 12.59], [-7.07, 6.0, 12.59], [0.0, 6.0, 14.59], [-7.07, 4.0, 14.59], [0.0, 4.0, 16.58], [-7.07, 6.0, 16.58], [-3.68, 4.41, 31.81], [-6.22, 3.61, 31.25], [-3.67, 4.41, 29.09], [-6.22, 3.61, 28.46], [-5.37, 5.21, 26.9], [-4.52, 2.81, 26.2], [-5.37, 5.21, 24.14], [-4.52, 2.81, 23.44], [-3.68, 4.4, 21.88], [-6.24, 3.6, 21.24], [-3.88, 4.41, 19.05], [-6.52, 3.51, 18.55], [-7.07, 6.01, 31.81], [-1.13, 5.21, 31.25], [-7.07, 6.01, 29.09], [-1.13, 5.21, 28.46], [-0.28, 6.81, 26.9], [-7.92, 4.41, 26.2], [-0.28, 6.81, 24.14], [-7.92, 4.41, 23.44], [-7.07, 6.01, 21.88], [-1.14, 5.2, 21.21], [-7.06, 6.01, 19.09], [-1.24, 5.03, 18.5], [-1.98, 7.61, 31.81], [-4.52, 6.81, 31.25], [-1.98, 7.61, 29.09], [-4.52, 6.81, 28.46], [-3.67, 0.41, 26.9], [-2.83, 6.01, 26.2], [-3.67, 0.41, 24.14], [-2.83, 6.01, 23.44], [-1.97, 7.61, 21.89], [-4.5, 6.81, 21.21], [-1.76, 7.6, 19.07], [-4.4, 6.99, 18.49], [-5.37, 1.21, 31.81], [-7.92, 0.41, 31.25], [-5.37, 1.21, 29.09], [-7.92, 0.41, 28.46], [-7.07, 2.01, 26.9], [-6.22, 7.61, 26.2], [-7.07, 2.01, 24.14], [-6.22, 7.61, 23.44], [-5.35, 1.21, 21.92], [-7.89, 0.41, 21.24], [-5.26, 1.3, 19.19], [-7.62, 0.51, 18.54], [-0.28, 2.81, 31.81], [-2.83, 2.01, 31.25], [-0.28, 2.81, 29.09], [-2.82, 2.01, 28.46], [-1.98, 3.61, 26.9], [-1.13, 1.21, 26.2], [-1.98, 3.61, 24.14], [-1.13, 1.21, 23.44], [-0.29, 2.81, 21.92], [-2.82, 2.01, 21.18], [-0.39, 2.72, 19.2], [-2.83, 2.0, 18.34]], "relaxed_positions_A": [[-5.66, 2.0, 6.59], [-4.24, 0.0, 6.59], [-5.66, 0.0, 8.59], [-4.24, 2.0, 8.59], [-5.66, 2.0, 10.59], [-4.24, 0.0, 10.59], [-5.66, 0.01, 12.58], [-4.24, 2.0, 12.6], [-5.67, 2.0, 14.63], [-4.27, 0.01, 14.59], [-5.73, -0.05, 16.67], [-4.28, 2.05, 16.59], [-5.66, 6.0, 6.59], [-4.24, 4.0, 6.59], [-5.66, 4.0, 8.59], [-4.24, 6.0, 8.59], [-5.66, 6.0, 10.59], [-4.24, 4.0, 10.59], [-5.65, 3.99, 12.59], [-4.24, 6.0, 12.57], [-5.64, 6.0, 14.53], [-4.21, 3.99, 14.56], [-5.59, 4.08, 16.51], [-4.22, 5.95, 16.48], [-2.83, 2.0, 6.59], [-1.41, 0.0, 6.59], [-2.83, 0.0, 8.59], [-1.41, 2.0, 8.59], [-2.83, 2.0, 10.59], [-1.41, 0.0, 10.59], [-2.84, 0.0, 12.58], [-1.41, 2.0, 12.6], [-2.83, 2.0, 14.61], [-1.45, 0.01, 14.56], [-2.95, 0.03, 16.66], [-1.37, 1.95, 16.6], [-2.83, 6.0, 6.59], [-1.41, 4.0, 6.59], [-2.83, 4.0, 8.59], [-1.41, 6.0, 8.59], [-2.83, 6.0, 10.59], [-1.41, 4.0, 10.59], [-2.82, 4.0, 12.58], [-1.42, 6.0, 12.57], [-2.83, 6.0, 14.56], [-1.39, 3.99, 14.59], [-2.7, 3.97, 16.66], [-1.44, 6.05, 16.48], [0.0, 2.0, 6.59], [-7.07, 0.0, 6.59], [0.0, 0.0, 8.59], [-7.07, 2.0, 8.59], [0.0, 2.0, 10.59], [-7.07, 0.0, 10.59], [-0.0, 0.01, 12.59], [-7.07, 2.0, 12.59], [0.01, 2.0, 14.63], [-7.07, 0.01, 14.57], [-0.06, -0.08, 16.51], [-7.07, 2.0, 16.72], [0.0, 6.0, 6.59], [-7.07, 4.0, 6.59], [0.0, 4.0, 8.59], [-7.07, 6.0, 8.59], [0.0, 6.0, 10.59], [-7.07, 4.0, 10.59], [0.0, 3.99, 12.58], [-7.07, 6.0, 12.57], [-0.02, 5.99, 14.53], [-7.07, 3.99, 14.57], [0.07, 4.05, 16.67], [-7.07, 6.0, 16.4], [-3.68, 4.41, 31.88], [-6.22, 3.61, 31.32], [-3.68, 4.41, 29.15], [-6.22, 3.62, 28.52], [-5.37, 5.21, 26.96], [-4.53, 2.81, 26.27], [-5.37, 5.21, 24.2], [-4.53, 2.81, 23.51], [-3.68, 4.41, 21.94], [-6.23, 3.61, 21.27], [-3.82, 4.39, 19.15], [-6.41, 3.53, 18.53], [-7.07, 6.01, 31.88], [-1.13, 5.21, 31.32], [-7.07, 6.01, 29.15], [-1.13, 5.22, 28.52], [-0.28, 6.81, 26.96], [-7.92, 4.41, 26.27], [-0.28, 6.81, 24.2], [-7.92, 4.41, 23.51], [-7.07, 6.01, 21.91], [-1.14, 5.21, 21.26], [-7.07, 6.01, 19.06], [-1.21, 5.12, 18.52], [-1.98, 7.61, 31.88], [-4.53, 6.81, 31.32], [-1.98, 7.61, 29.15], [-4.53, 6.81, 28.52], [-3.68, 0.41, 26.96], [-2.83, 6.01, 26.27], [-3.68, 0.41, 24.2], [-2.83, 6.01, 23.51], [-1.98, 7.61, 21.94], [-4.52, 6.81, 21.26], [-1.84, 7.63, 19.15], [-4.44, 6.9, 18.52], [-5.38, 1.21, 31.88], [-7.92, 0.41, 31.32], [-5.37, 1.21, 29.15], [-7.92, 0.42, 28.52], [-7.07, 2.01, 26.96], [-6.22, 7.61, 26.27], [-7.07, 2.01, 24.2], [-6.22, 7.61, 23.51], [-5.37, 1.21, 21.97], [-7.91, 0.42, 21.27], [-5.31, 1.25, 19.23], [-7.74, 0.5, 18.53], [-0.29, 2.81, 31.88], [-2.83, 2.01, 31.32], [-0.28, 2.81, 29.15], [-2.83, 2.02, 28.52], [-1.98, 3.61, 26.96], [-1.13, 1.21, 26.27], [-1.98, 3.61, 24.2], [-1.13, 1.21, 23.51], [-0.29, 2.82, 21.97], [-2.83, 2.01, 21.25], [-0.35, 2.78, 19.24], [-2.83, 2.01, 18.43]], "largest_force_eV_per_A": 0.07}, "run_times": ["structure search with the learned potential PET-MAD and D3 (132 atoms): 172 s on 16 vCPUs (AMD EPYC).", "r²SCAN+rVV10 relaxation of a slab in our DFT code, 3 runs (60 to 132 atoms): 28 to 1,080 s each on 16 vCPUs (AMD EPYC, Intel Xeon).", "r²SCAN+rVV10 single point of a slab in our DFT code (132 atoms): 282 s on 60 vCPUs (AMD EPYC).", "r²SCAN+rVV10 single point of a slab in our DFT code, 2 runs (60 to 72 atoms): 41 to 64 s each on 16 vCPUs (AMD EPYC, Intel Xeon)."]}